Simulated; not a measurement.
{"formula": "CaPt2", "space_group": "P6_3/mmc", "property": "dilute substitutional solute", "of": {"solute": "Cu"}, "method": {"name": "r²SCAN supercell, relaxed in a fixed cell and corrected for its strain", "program": "dft", "known_error": "In pure non-magnetic metals, plain r²SCAN missed 22 measured heats of solution by 0.13 eV on average and up to 0.5, 32 changes of volume by 0.6 Å³ and up to 3.8, with transition metals' the worst, and 18 bindings with a vacancy by 0.07 eV and up to 0.2, and all three heats at saturation were 0.3 to 0.7 eV too high; no compound was checked."}, "notes": ["One atom of Cu took the place of one of Pt or Ca in a supercell of 48 atoms that repeats every 10.4 Å, and the atoms were relaxed in the fixed cell. Each of three unlike sites was calculated.", "An element's sites are numbered in the order in which the structure lists them.", "The values leave out spin–orbit coupling.", "The remaining notes are on the crystal's structure and ground state.", "A real form can lie above another if it is made at high pressure or temperature. DFT can also misrank two forms, as r²SCAN puts rutile above anatase, and hcp Co above bcc."], "structure": {"cell": {"a": 5.396, "c": 8.921}, "sites": [["Ca", "4f", "1/3", "2/3", 0.0651], ["Pt", "2a", 0, 0, 0], ["Pt", "6h", 0.8312, 0.6624, 0.25]], "relaxed_in": "r²SCAN", "starting_structure": "a calculated one from the Materials Project"}, "values": {"replaces": "Pt", "site": ["Pt", "2a", 0, 0, 0], "heat_of_solution_from_its_element_eV": -0.12, "chemical_potential_of_the_replaced_atom_for_that_heat_from_its_element_eV": -0.75, "heat_of_solution_at_saturation_eV": 0.19, "change_of_volume_Å3_per_solute_atom": -3.0}, "ground_state": {"method": "r²SCAN", "program": "dft", "energy_above_hull_meV_per_atom": 62, "magnetic_order": "none"}, "notes_on_the_results": {"notes": ["Its heat of solution on Pt1 is −0.12 eV, counted from fcc Cu (space group Fm-3m), so dissolving it gives off heat. That is for the growth of the host that favours the solute most, with a chemical potential, counted from the element at 0 K, of −0.75 eV for Pt, in equilibrium with solid Ca₂Pt₃ from Alexandria. The heat would be 0.08 eV on Pt2 and 0.82 eV on Ca, in the growth that favours each. So those differences needn't be site preferences. The Cu prefers the site of Pt1 to that of Ca by 1.61 eV where the host is grown poorest in Pt, and the site of Pt1 to that of Ca by 0.60 eV where it is poorest in Ca. At saturation the heat on Pt1 is 0.19 eV, with chemical potentials, counted from the elements at 0 K, of −0.15 eV for Cu and −0.59 eV for Pt, in equilibrium with solid Ca₂Pt₃Cu (structure by analogy). That heat depends on how stable solid Ca₂Pt₃Cu really is, for which only a predicted structure was used. The higher the heat at saturation, the less dissolves.", "With the Cu on Pt1, relaxing moves the nearest atoms: 6 Pt by 0.08 Å inwards; 6 Ca by 0.03 Å outwards. The Cu stays on the site, and as nearest neighbours has 6 Pt at 2.65 Å and 6 Ca at 3.19 Å. By the cell's stress and the host's bulk modulus, each atom of Cu would shrink the crystal by 3.0 Å³, or 16% of a mean atom's volume. The Cu has next to no moment.", "On Pt2 the Cu would change the volume by −3.3 Å³, and has 6 Pt at 2.61 to 2.68 Å and 4 Ca at 3.18 Å. On Ca it would change the volume by −5.7 Å³, ends 0.63 Å off the site, and has 6 Pt at 2.67 to 3.11 Å and 3 Ca at 3.03 Å.", "No site between the atoms was calculated. Each cell was relaxed again after the Cu had been pushed 0.3 Å off its place, so that no symmetry could hold it. That gained no more than 0.02 eV. A lower form may still have been missed. Zero-point motion and the entropy of vibrations are left out.", "The remaining notes are on the crystal's structure and ground state.", "The crystal lies 62 meV per atom above another structure of this formula, one from the Materials Project in space group Fd-3m."]}, "run_times": {"this_property": ["Choice of a supercell: 2 s on 16 vCPUs (AMD EPYC).", "r²SCAN single point, 3 runs (12 atoms, 756 k-points): 55 s to 1.8 min each on 4 vCPUs (Intel Xeon), summing to 3.6 min.", "r²SCAN single point, 6 runs (48 atoms): from 33 s (3×3×3 k-mesh, spin-polarised) to 5.0 min (189 k-points) on 16 vCPUs, summing to 11 min.", "r²SCAN relaxation in a fixed cell, 9 runs (48 atoms, 3×3×3 k-mesh): from 19 s (3 steps) to 2.6 min (5 steps) on 16 vCPUs, summing to 9.7 min.", "Together these used 5.6 vCPU-hours.", "Its runs, timed or not, include those on the perfect crystal, but not any shared ones behind its elements' energies and its competing phases."]}}